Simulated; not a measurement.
{"formula": "InIr2Te3", "space_group": "P-3m1", "property": "Mössbauer parameters", "of": {"nucleus": "193Ir"}, "method": {"name": "r²SCAN+rVV10", "program": "dft", "known_error": "These runs use's own PAW data, which differ from the ground state's."}, "notes": ["Spin–orbit coupling is left out, which can move the gradients at and beside In, Ir and Te. In our tests it moved some heavy elements' by next to nothing, and Bi's in Bi₂Se₃ by over half."], "values": {"sites": {"Ir1": {"isomer_shift_mm_per_s": -0.38, "quadrupole_splitting_mm_per_s": 0.51, "Vzz_1e21_V_per_m2": 3.3, "asymmetry": 0, "Vzz_axis": "along c"}, "Ir2": {"isomer_shift_mm_per_s": -0.09, "quadrupole_splitting_mm_per_s": 3.82, "Vzz_1e21_V_per_m2": 24.1, "asymmetry": 0.41, "Vzz_axis": "towards a neighbouring In"}}, "mean_isomer_shift_mm_per_s": -0.16}, "structure": {"cell": {"a": 7.739, "c": 5.512}, "sites": [["In", "2d", "1/3", "2/3", 0.2866], ["Ir", "1a", 0, 0, 0], ["Ir", "3e", 0.5, 0, 0], ["Te", "6i", 0.1706, 0.8294, 0.7465]], "relaxed_in": "r²SCAN+rVV10", "starting_structure": "a calculated one from the Alexandria database"}, "ground_state": {"method": "r²SCAN+rVV10", "program": "dft", "energy_above_hull_meV_per_atom": 112, "magnetic_order": "none"}, "notes_on_the_results": {"notes": ["The parameters are for atoms at rest. Velocities are for the γ ray of 73 keV. The splitting has the sign of eQVzz, for the ground level's tabulated quadrupole moment Q of +751 mb (Stone, IAEA, INDC(NDS)-0833, 2021). A site's number counts its element's sites in the structure's order.", "By Löwdin's projections in the DFT code, Ir1's d orbitals hold 8.14 electrons, and dxy + dx²−y² − (dxz + dyz)/2 − dz² is +0.04, with z along the axis of Vzz; Ir2's d orbitals hold 8.22 electrons, and dxy + dx²−y² − (dxz + dyz)/2 − dz² is −0.23, with z along the axis of Vzz. These counts move charge from anions to cations, so they compare only between sites with like neighbours, and to about 0.03 electron. A positive imbalance makes Vzz more positive, but uneven p orbitals, which aren't counted, often outweigh it.", "The isomer shift is against Ir metal, from the density at the nucleus by a straight line that is fitted to the measured shifts of 7 sites. So few sites make the known error itself unsure, and five of them are complex ions, which we calculated in salts of our own choice."]}, "run_times": {"this_property": ["r²SCAN+rVV10 single point with electric field gradients (12 atoms, 900 k-points): 56 s on 4 vCPUs (Intel Xeon).", "r²SCAN+rVV10 single point with electric field gradients on a coarser k-mesh as a check (12 atoms, 432 k-points): 41 s on 4 vCPUs (Intel Xeon).", "r²SCAN+rVV10 single point (12 atoms, 432 k-points): 38 s on 16 vCPUs (Intel Xeon).", "Together these used 17 vCPU-minutes."]}}